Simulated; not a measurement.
{"formula": "VRh6Zn5", "space_group": "Cmmm", "property": "relaxed structure and formation energy", "method": {"name": "r²SCAN", "program": "dft", "known_error": "On alloys and other crystals with few anions or none in our tests, it missed measured formation enthalpies by 0.05 eV per atom and volumes by 1.5% on average. Its competing phases and elements may have used any of our builds. Put on one zero, their energies agreed within 0.13 meV per atom in nine of ten, but about one magnetic run in fifty ended in another state."}, "notes": ["A learned potential took the relaxation's first steps, and DFT finished it. No distortion of lower symmetry was looked for, except any that an order of spins or orbitals brings, so the crystal may be unstable against one.", "The hull is built from a list of measured and predicted phases of these elements, in the same method. Most of those were relaxed by a learned potential and then loosely by DFT, which in a few left the potential's cell as it was.", "In our tests the cohesive energies of 22 transition metals missed by 0.4 eV per atom on average, and a compound carries its elements' errors in proportion.", "The states at the Fermi level are averaged over about 0.1 eV.", "A label such as Rh1 counts that element's sites, in the structure's order.", "The formation energy is relative to bcc V, fcc Rh and hcp Zn.", "Our list of phases has no other structure of this formula, so none was compared."], "structure": {"cell": {"a": 4.22, "b": 12.624, "c": 5.985}, "sites": [["V", "2a", 0, 0, 0], ["Rh", "4l", 0, 0.5, 0.2452], ["Rh", "8n", 0, 0.1633, 0.2477], ["Zn", "2d", 0, 0, 0.5], ["Zn", "4i", 0, 0.3315, 0], ["Zn", "4j", 0, 0.3327, 0.5]], "relaxed_in": "r²SCAN", "before_relaxation": {"source": "a calculated one from the Alexandria database", "space_group": "Cmmm", "cell": {"a": 4.27, "b": 12.769, "c": 6.058}, "sites": [["V", "2a", 0, 0, 0], ["Rh", "4l", 0, 0.5, 0.2445], ["Rh", "8n", 0, 0.163, 0.2471], ["Zn", "2d", 0, 0, 0.5], ["Zn", "4i", 0, 0.3315, 0], ["Zn", "4j", 0, 0.3325, 0.5]]}}, "values": {"formation_energy_eV_per_atom": -0.51, "energy_above_hull_meV_per_atom": 0, "cohesive_energy_eV_per_atom": 4.23, "band_gap_eV": 0.0, "states_at_fermi_level_per_eV_per_atom": 0.44, "unenhanced_sommerfeld_coefficient_mJ_per_K2_per_mol_of_atoms": 1.03, "density_g_per_cm3": 10.37, "volume_Å3_per_atom": 13.28, "magnetic_order": "none", "dimensions_of_bonding": 3, "is_polar": false, "nearest_neighbours_Å": {"V–Rh": 2.54, "Rh–Zn": 2.56}, "neighbours": {"V": "8 Rh (4 at 2.54 and 4 at 2.57 Å) and 6 Zn (2 at 2.99 and 4 at 3.00 Å)", "Rh1": "2 V at 2.57 Å, 6 Zn (2 at 2.58 and 4 at 2.60 Å) and 6 Rh (1 at 2.93, 4 at 2.95 and 1 at 3.05 Å)", "Rh2": "1 V at 2.54 Å, 7 Zn at 2.56 to 2.62 Å and 6 Rh at 2.95 to 3.04 Å", "Zn1": "8 Rh (4 at 2.56 and 4 at 2.60 Å), 4 Zn at 2.99 Å and 2 V at 2.99 Å", "Zn2": "8 Rh (6 at 2.58 and 2 at 2.59 Å), 4 Zn (2 at 2.95 and 2 at 2.99 Å) and 2 V at 3.00 Å", "Zn3": "8 Rh (6 at 2.60 and 2 at 2.62 Å) and 6 Zn (2 at 2.97 and 4 at 2.99 Å)"}, "lowest_mixture_of_other_formulas": [{"formula": "VRh4Zn3", "space_group": "R-3m", "share_of_atoms": 0.667, "formation_energy_eV_per_atom": -0.518, "structure_is_by_analogy": true}, {"formula": "RhZn", "space_group": "Pm-3m", "share_of_atoms": 0.333, "formation_energy_eV_per_atom": -0.436, "structure_is_from": "the Materials Project"}], "energy_above_that_mixture_meV_per_atom": -19}, "notes_on_the_results": {"notes": ["The relaxed crystal is itself among the listed phases, one from Alexandria.", "No lower state came from starting with parallel or opposed spins."]}, "run_times": {"relaxation_and_ground_state": ["The learned potential PET-OMat, first guess at the structure, which DFT may not use (12 atoms): 8 s on 4 vCPUs (AMD EPYC).", "r²SCAN single point, 5 runs (12 atoms): from 14 s (320 k-points, light settings) to 24 s (384 k-points, light settings) on 4 vCPUs (AMD EPYC), summing to 1.8 min.", "r²SCAN single point, 7 runs (spin-polarised, light settings): from 10 s (12 atoms, 320 k-points) to 31 s (24 atoms, 192 k-points) on 16 vCPUs (AMD EPYC), summing to 2.3 min.", "r²SCAN relaxation (12 atoms, 216 k-points, 6 steps): 12 s on 16 vCPUs (AMD EPYC).", "r²SCAN single point with band energies (12 atoms, 320 k-points, bands at 244 k-points): 14 s on 16 vCPUs (AMD EPYC).", "Together these used 52 vCPU-minutes."]}}